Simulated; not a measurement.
{"material": "amorphous Sb₄₉Ge₁₉S₃₂", "nominal_atomic_percent": {"Ge": 19.0, "S": 32.0, "Sb": 49.0}, "how_its_cells_were_made": "A learned potential (a NEP) cooled 6 melts of about 100 atoms (starting temperature 1200 K) at 0.7 K/ps, under 0.3 GPa, and another, PET-MAD, annealed them. VASP, in r²SCAN+rVV10 without spin, then relaxed each glass's atoms and volume at 0 K. The melts were cooled under a load, which was chosen to bring six trial glasses near their measured densities. So fast a quench leaves more disorder than a real glass has, and the composition may really crystallise or unmix.", "cell": "Number 4 of 6. One cell's values scatter about the glass's.", "atoms_in_the_cell": {"Ge": 19, "S": 33, "Sb": 50}, "structure": {"method": "A learned potential's quench, last relaxed in r²SCAN+rVV10 by our DFT code.", "cubic_cell_side_angstrom": 14.291, "positions_angstrom": {"Ge": [[11.77, 8.25, 0.53], [11.36, 9.81, 9.88], [14.07, 8.06, 6.41], [11.97, 11.53, 13.41], [2.31, 10.22, 5.36], [5.14, 11.45, 5.14], [0.67, 2.98, 9.7], [13.73, 4.32, 3.31], [14.29, 10.72, 2.77], [9.48, 6.23, 8.72], [12.56, 12.78, 9.85], [4.05, 8.5, 11.92], [5.57, 8.65, 1.5], [9.48, 11.11, 5.11], [1.43, 6.64, 10.46], [11.61, 8.85, 3.79], [14.02, 1.13, 8.36], [7.04, 8.83, 3.58], [11.63, 4.81, 0.28]], "S": [[10.44, 7.69, 2.29], [7.79, 0.2, 4.41], [13.36, 7.53, 4.17], [10.88, 12.82, 4.74], [0.25, 11.01, 5.05], [13.45, 5.47, 1.36], [8.37, 8.12, 8.58], [13.24, 8.94, 11.04], [8.24, 13.34, 12.34], [11.59, 6.78, 8.35], [9.97, 4.21, 1.64], [8.42, 11.88, 6.91], [10.59, 2.63, 4.79], [12.11, 2.98, 13.39], [10.55, 9.22, 5.7], [9.1, 5.11, 10.63], [11.9, 0.41, 8.91], [2.13, 8.13, 5.99], [3.56, 10.61, 3.57], [10.53, 9.84, 13.78], [8.3, 10.73, 3.24], [0.34, 5.85, 7.09], [9.01, 4.65, 7.16], [11.02, 11.96, 11.26], [0.11, 13.16, 11.06], [2.18, 7.36, 12.5], [6.05, 9.38, 5.6], [3.54, 11.4, 6.84], [12.03, 10.78, 2.74], [13.99, 2.12, 6.27], [11.22, 6.6, 13.33], [11.4, 13.42, 0.23], [12.62, 11.21, 8.33]], "Sb": [[8.91, 12.88, 0.42], [0.5, 12.89, 1.3], [8.13, 1.24, 9.18], [3.58, 5.28, 9.59], [13.81, 4.91, 11.18], [6.09, 6.92, 8.87], [1.71, 11.76, 9.76], [7.45, 1.06, 1.18], [3.52, 2.61, 3.06], [3.74, 6.83, 3.14], [8.01, 3.13, 13.44], [6.36, 7.2, 12.08], [11.49, 4.99, 4.65], [0.18, 8.64, 1.02], [8.04, 6.6, 4.82], [2.38, 3.51, 7.67], [10.65, 1.92, 2.46], [6.34, 10.85, 0.06], [12.52, 4.65, 7.36], [1.27, 4.4, 13.44], [13.56, 1.92, 2.23], [1.97, 4.68, 4.2], [5.41, 5.02, 1.6], [6.94, 3.68, 8.12], [10.32, 3.03, 9.9], [3.69, 0.98, 8.5], [5.6, 14.23, 5.45], [0.56, 8.92, 9.24], [4.19, 9.07, 9.3], [5.33, 6.42, 5.76], [3.67, 10.64, 13.46], [0.31, 10.89, 13.46], [10.23, 1.64, 12.41], [9.38, 14.08, 6.26], [5.52, 3.39, 5.56], [6.04, 14.26, 13.09], [3.29, 13.19, 1.82], [7.34, 6.86, 0.53], [7.59, 9.81, 11.94], [2.43, 1.59, 11.13], [3.82, 3.9, 12.1], [6.05, 11.14, 9.87], [1.53, 13.63, 7.49], [4.02, 12.59, 11.38], [3.4, 1.44, 0.41], [13.86, 0.29, 4.55], [7.4, 4.07, 3.49], [2.6, 0.22, 4.32], [6.34, 2.18, 11.23], [0.75, 1.58, 13.67]]}}, "density": {"method": "The volume that VASP's r²SCAN+rVV10 gave after the learned potential's quench.", "known_error": "It was about 4% under the measured density in 32 chalcogenide glasses and films.", "g_per_cm3": 4.85}, "thermal_conductivity": {"method": "Calculated by the harmonic theory of Allen and Feldman, in r²SCAN+rVV10 without spin, by our plane-wave PAW DFT code. That relaxed the cell's atoms again at its volume, to 0.003 eV/Å, and found its force constants by perturbation theory, at 300 eV and Γ. They were interpolated to 4×4×4 wavevectors. The long-ranged forces of the Born charges are left out in this cell, where the filled and empty levels at that k-point, which may be a defect's, lie within 0.5 eV, and the levels there are smeared by 0.05 eV. A mode's diffusivity sums its couplings to the others by the heat flux, and we gave that sum's delta function a Gaussian's standard deviation of 0.44 meV, which is four spacings of the lower half of the modes. The modes have Bose–Einstein statistics, and the structure is frozen at every temperature. Anharmonicity, the long free paths of sound waves, any electrons' heat and a film's interfaces are left out.", "known_error": "It usually reads low, and it failed its check on changes. For about 35 chalcogenide glasses and films at room temperature, it gave a median of about 0.75 of the measured value, and 0.6 to 1.15 for eight in ten. Most bulk selenides read about 0.7, as did Ge₂Sb₂Te₅, the best-measured film, while one laboratory's films and two Te-rich glasses mostly read high. It followed the changes among bulk Ge–Ga–Se glasses, but among like tellurides it did worse than assuming none. Other temperatures are unchecked, and many such glasses soften or crystallise below 600 K.", "at_300_k_w_per_m_k": 0.147, "along_x_y_and_z_at_300_k_w_per_m_k": [0.138, 0.16, 0.143], "by_temperature_w_per_m_k": {"100 K": 0.133, "150 K": 0.141, "200 K": 0.144, "250 K": 0.146, "300 K": 0.147, "400 K": 0.148, "500 K": 0.148, "600 K": 0.149}}, "run_times": ["r²SCAN+rVV10 relaxation, perturbation theory and Allen–Feldman sums in our DFT code (102 atoms): 877 s on 16 vCPUs (AMD EPYC)."]}